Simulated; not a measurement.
{"fragment": "CH3CH2OH", "formula": "C2H6O", "covered_by": "cod*, 2 in the cell, or 1.3 a nm²", "abbreviations": {"cod": "1,5-cyclooctadiene, C8H12"}, "face": "Ru(0001)", "about": "Part of a network of reactions for the thermal atomic layer deposition of Ru on itself. The slab was cut from the crystal at rev-vdW-DF2's lattice (a = 2.711, c = 4.276 Å), and is 6.4 Å thick, with its lowest 50% of atoms held. In rev-vdW-DF2's tests of this slab with Cl, CO and an adatom, a finer k-mesh than the energies' moved an energy of adsorption by up to 0.01 eV (0.5%), a wider cell (where the site was the same) by 0.01 eV (0.6%), and more held layers by 0.07 eV (3.3%), where the percentages are of those energies' mean size.", "method": "Plane-wave PAW DFT in our DFT code. rev-vdW-DF2 made the structures and vibrations, from starts that learned potentials proposed, and r²SCAN+rVV10, optB88-vdW and RPBE are single points on those structures. optB88-vdW is close kin to rev-vdW-DF2, so their agreement shows little. RPBE has no dispersion, so it binds large fragments too weakly, to the slab and to each other. A star marks what is adsorbed. Energies are electronic, with no zero-point energy unless they say so. PET-MAD ran with D3 dispersion. The slab is Ru100, with its lowest 50 atoms held, in a cell of 1.59 nm² by 25 Å, with a dipole correction. Its k-mesh is 2×2 shifted for structures and 3×3 shifted for energies, which are extrapolated from a Gaussian smearing of 0.2 eV. Each energy had a search for lower electronic states. rev-vdW-DF2's also tested for a magnet, and the other methods have spin only where it found one. In a bond or a structure the slab's atoms are marked (s) and the layer's (l), and z is from the slab's highest atom under the layer alone. Atoms count as bonded within 1.22 times the sum of their covalent radii plus 0.1 Å, and hollows of different stacking aren't told apart. Wavenumbers are with the slab held still, so by the reduced mass the stretch of a bond to one of its atoms is too low, by up to about half where that atom is much the lighter. The layer is held still too, so the stretch of a heavy atom's bond to one of its light atoms can be several times too low. The layer's copies are spectators, and whatever the equation names is added to them. Every structure has that same count, which stay whole on the slab but are arranged anew, and its energy is taken against the layer alone, as its own search arranged it, which needn't be the lowest way. What is added can squeeze the spectators into the rest of a small cell, which can cost more than on a wide face at this coverage. Only a metal atom that is added, bare or in a complex, may bond to spectators, and not if one of its ligands is their like. Any other bond to one counts as another species, and so as another step. Whether such a layer would form, or last at a process's temperature, isn't tested here.", "the_layer_alone_in_rev-vdW-DF2": {"copies_by_their_bonds": {"C to 2 Ru (×4); H to 1 Ru (×4)": 1, "C to 1 Ru (×4); H to 1 Ru (×2)": 1}}, "known_errors": ["Against 9 binding energies of H, O and small molecules on Ru, Rh and Ir, derived from measurements, the mean absolute error was 0.33 eV (29% of the mean size) in rev-vdW-DF2, 0.49 (43%) in r²SCAN+rVV10, 0.33 (29%) in optB88-vdW and 0.29 (25%) in RPBE. In rev-vdW-DF2, all of them were too strong. RPBE's error is mostly that of NH₃ and two alkanes, which it binds too weakly or not at all. In rev-vdW-DF2, 7 differences between them of over 0.2 eV (0.61 on average) were 25% off, and 100% had the right sign. So rev-vdW-DF2 missed our pass mark (0.2 eV and 25%, with differences under 50% off and 85% right in sign). Trends between faces are barely tested. No measured case had a halogen, a precursor or a large ligand, or was on Mo or a compound.", "That check is of clean faces. Among spectators only two values were checked, water's binding among O on Ru and CO's barrier to burning among O on Rh (with 0.44 of a layer, against the measured 0.5), and the mean absolute error was 0.18 eV (20% of the mean size) in rev-vdW-DF2, 0.33 (37%) in r²SCAN+rVV10, 0.18 (21%) in optB88-vdW and 0.27 (30%) in RPBE. These are too few for a pass.", "A lower arrangement may exist. A fragment that is no step's reactant has seldom had such a start.", "Of 161 random states and tops on covered faces, a search twice as long from another seed found one lower by over 0.1 eV for 29 (18%), by 1.12 eV at most, and only a higher one for 25. It found one for 1 of the 2 that had none.", "In 14 random cases with no spin in the narrower cells, VASP's r²SCAN+rVV10 gave the saddles' heights over their two ends within 0.008 eV of this program's on average (1.0% of their mean size), and 0.04 eV at worst."], "search": "The learned potential PET-MAD relaxed 73 starts, and then 48 changes to the lowest. Another learned potential relaxed the lowest again. DFT relaxed 4 of the proposed structures.", "reaction": "CH3CH2OH(g) → CH3CH2OH*", "its_energy_eV": {"covered": {"rev-vdW-DF2": -0.69, "r²SCAN+rVV10": -0.81, "optB88-vdW": -0.77, "RPBE": 0.17, "range": "0.98 eV, 161% of their mean size (0.12 eV without RPBE)", "signs": "differ, but only by RPBE's"}, "clean": {"rev-vdW-DF2": -0.83, "r²SCAN+rVV10": -1.02, "optB88-vdW": -0.88, "RPBE": -0.03}}, "rise_from_the_clean_face_eV": {"rev-vdW-DF2": 0.15, "r²SCAN+rVV10": 0.2, "optB88-vdW": 0.11, "RPBE": 0.2, "range": "0.09 eV, 55% of their mean size (0.09 eV without RPBE)", "signs": "agree"}, "in_rev-vdW-DF2": {"bonded": "no bond to the slab", "bonded_on_the_clean_face": "O to 1 Ru", "bonds_to_the_slab_Å": "none, and the nearest contact is 2.41 Å", "own_bonds_Å": {"C1–H2": 1.1, "C1–H3": 1.1, "C1–H4": 1.1, "C1–C5": 1.51, "C5–H6": 1.11, "C5–H7": 1.1, "C5–O8": 1.45, "O8–H9": 0.99}, "bader_charge_e": -0.05, "bader_charges_e": {"C1": 0.03, "H2": -0.0, "H3": 0.0, "H4": -0.0, "C5": 0.45, "H6": 0.01, "H7": 0.0, "O8": -1.07, "H9": 0.53}, "work_function_eV": {"the_layer_alone": 3.68, "with_it": 3.46}, "wavenumbers_cm-1": "51 65 75 103 128 189 282 407 520 775 848 997 1036 1120 1208 1250 1342 1376 1424 1432 1448 2855 2935 2948 3004 3009 3276", "to_the_nearest_spectators_Å": ["H4–H(l) 2.09", "H4–H(l) 2.26"], "structure_Å": "C1 0.00 0.00 3.49; H2 0.56 -0.70 4.12; H3 -0.71 0.55 4.12; H4 -0.57 -0.58 2.75; C5 0.93 0.96 2.79; H6 0.36 1.69 2.17; H7 1.54 1.53 3.50; O8 1.81 0.20 1.93; H9 2.57 0.77 1.66; H(l) -2.47 -0.45 1.88; H(l) 0.28 -2.15 1.36"}, "notes": ["Some of the clean face's values are from a cell of another width.", "CH3CH2OH* is bound differently on the clean face (O to 1 Ru), so the two faces' values are of unlike states."], "run_times": ["a search for a fragment's layers with the learned potential PET-MAD (260 atoms): 7,534 s on 16 vCPUs (AMD EPYC).", "anneals by molecular dynamics, and relaxations with a learned potential, and not DFT (140 atoms): 61 s on one shared H100.", "relaxations with a learned potential, and not DFT, 2 runs (140 to 149 atoms): 1 to 3 s each on one shared H100.", "rev-vdW-DF2 relaxation of a slab in our DFT code, 8 runs (140 to 149 atoms): 224 to 1,185 s each on 16 vCPUs (AMD EPYC, Intel Xeon).", "rev-vdW-DF2 single point on a slab in our DFT code, with a search for lower electronic states, 4 runs (140 to 149 atoms): 154 to 1,806 s each on 16 vCPUs (AMD EPYC, Intel Xeon).", "a search for a fragment's poses with the learned potential PET-MAD (109 atoms): 677 s on 16 vCPUs (AMD EPYC).", "a search for a fragment's poses among spectators with the learned potential PET-MAD (149 atoms): 828 s on 16 vCPUs (Intel Xeon).", "r²SCAN+rVV10 single point on a slab in our DFT code, with a search for lower electronic states, 2 runs (140 to 149 atoms): 563 to 619 s each on 16 vCPUs (AMD EPYC, Intel Xeon).", "optB88-vdW single point on a slab in our DFT code, with a search for lower electronic states, 2 runs (140 to 149 atoms): 165 to 179 s each on 16 vCPUs (AMD EPYC).", "RPBE single point on a slab in our DFT code, with a search for lower electronic states, 2 runs (140 to 149 atoms): 106 to 213 s each on 16 vCPUs (AMD EPYC, Intel Xeon).", "rev-vdW-DF2 force constants of an adsorbate by finite differences in our DFT code, 2 runs (149 atoms): 1,235 to 1,606 s each on 16 vCPUs (AMD EPYC, Intel Xeon)."]}